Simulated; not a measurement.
{"formula": "NbMoRhPt", "space_group": "Pmmm", "property": "optical response and colour of a metal", "method": {"name": "r²SCAN", "program": "dft", "known_error": "In our tests on 21 metals, its reflectance near 633 nm missed the measured one by 4 percentage points in the median, but by 19 to 28 in copper, TiN and AuAl₂, and in an earlier test by 38 in VN."}, "notes": ["The spectrum is that of independent particles, without local fields or spin–orbit coupling. The free electrons' damping isn't calculated, but taken as 0.1 eV. The transitions between bands are smeared by 0.1 eV, and their lifetimes, which would smooth peaks and dips, are left out.", "A reflectance is a flat surface's at normal incidence, and the colour is that of its mirror reflection in daylight. They and ε are means over polarisations. The film is free-standing and has that mean ε, and the sunlight is AM1.5G. The sphere is far smaller than the wavelength, and a value for a range is a mean over photon energy. The dip is the lowest clear local minimum from 390 to 750 nm, and its place is only rough.", "The lowest plasmon is taken as the first energy at which ε₁ rises through zero with an ε₂ under 2, or under 5 if that zero is sharp. The strongest peak of energy loss can lie far higher. Over 8 eV ε₁ often grazes zero, so the plasmon can be many eV wide, and another zero could have counted. Its energy hasn't been tested against measurement."], "structure": {"cell": {"a": 3.906, "b": 3.919, "c": 3.999}, "sites": [["Nb", "1a", 0, 0, 0], ["Mo", "1f", 0.5, 0.5, 0], ["Rh", "1d", 0.5, 0, 0.5], ["Pt", "1g", 0, 0.5, 0.5]], "relaxed_in": "r²SCAN", "starting_structure": "a calculated one from the Alexandria database"}, "values": {"unscreened_plasma_energy_of_free_electrons_eV": 6.49, "least_unscreened_plasma_energy_over_polarisations_eV": 6.37, "polarisation_of_plasmon_and_onset": "none, as they are those of the mean ε", "lowest_plasmon_eV": 13.0, "interband_onset_eV": null, "reflectance_percent": {"450 nm": 62, "550 nm": 65, "633 nm": 62, "650 nm": 61}, "permittivity_at_633_nm": {"ε1": 4.0, "ε2": 40}, "dip_in_reflectance": {"wavelength_nm": 690, "reflectance_percent": 60}, "interband_ε2": {"0.5 eV": 43, "0.75 eV": 31, "1 eV": 35, "1.25 eV": 38, "1.5 eV": 39, "2 eV": 41, "3 eV": 24, "5 eV": 12}, "colour_CIELAB": {"L*": 84, "a*": -2, "b*": 2, "C*": 3}, "sunlight_absorbed_by_an_opaque_piece_percent": 35, "daylight_through_a_10_nm_film_percent": 10, "width_of_hyperbolic_range_eV": 0.0, "absorption_of_a_small_sphere_in_water_um2_per_um3": {"400 to 700 nm": 8.5, "700 to 1350 nm": 3.8}, "mean_interband_ε2_from_800_to_2500_nm": 36}, "ground_state": {"method": "r²SCAN", "program": "dft", "energy_above_hull_meV_per_atom": 35, "magnetic_order": "none"}, "notes_on_the_results": {"notes": ["The free electrons' plasma energy is 6.49 eV (6.4 along a, 6.5 along b and 6.6 along c). The mean ε₁ first rises through zero at 1.08 eV, but with an ε₂ of 41 that is too damped to count as a plasmon. The lowest zero that is sharp, or has little loss, is the plasmon at 13.00 eV.", "Up to 8 eV, the mean ε₂ of the transitions between bands has a local peak of 41 at 2.0 eV. It is already over 1 at 0.3 eV, the lowest energy that is looked at, so no onset is given. A clear window, in which it stays under 1 just above the plasmon, is looked for only where the plasmon lies under 5 eV.", "At 633 nm, by axis, ε is 3.6 + 49i along a, −0.96 + 48i along b and 9.3 + 23i along c. Depending on the polarisation, it reflects 66% along a, 67% along b and 52% along c, a contrast of 15 points.", "The absorption of a small sphere of it in water has no strong, clear peak between 0.5 and 5 eV, but rises to 40 μm² per μm³ by 5 eV. The sphere's plasmon needs ε₁ near −3.5 and a small ε₂.", "From 1.92 eV to 3.62 eV, ε₁ is negative for one polarisation and positive for another, and that is the widest of several such stretches. But to count as hyperbolic it has to be larger in size than ε₂ in both, and no such range is 0.05 eV wide. Within that stretch it comes nearest at 2.15 eV, where ε is −8.3 + 49i along a, −7.3 + 47i along b and 4.9 + 28i along c."]}, "run_times": {"this_property": ["r²SCAN single point with independent-particle optics (4 atoms, 972 k-points, 486-point k-mesh for the optics, 72 bands, k·p interpolation between the k-points): 58 s on 4 vCPUs (AMD EPYC)."]}}